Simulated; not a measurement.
{"formula": "Na3Y2InO6", "space_group": "C2/m", "property": "Bader charges", "method": {"name": "r²SCAN, with Bader's analysis of the density", "program": "our DFT code", "known_error": "In our tests on over 100 crystals, our DFT code's and VASP's mean charges of an element differed by 0.01 e in the median, and by about 0.3 e at most, in perchlorates, where our DFT code's match a calculation with all the electrons."}, "notes": ["A Bader charge is not an oxidation state: in a salt it's usually smaller, and in an alloy it also counts how the atoms share the space.", "Our own script averages the atoms' charges, and gives any maximum of the density on a bond between two like atoms of a non-metal or metalloid to those atoms.", "The remaining notes are on the crystal's structure and ground state.", "The gap in r²SCAN is typically 20 to 30% too narrow, by our tests."], "structure": {"cell": {"a": 5.789, "b": 10.032, "c": 5.829, "beta": 109.2}, "sites": [["Na", "2a", 0, 0, 0], ["Na", "4g", 0, 0.3392, 0], ["Y", "4h", 0, 0.167, 0.5], ["In", "2d", 0, 0.5, 0.5], ["O", "4i", 0.2441, 0, 0.7139], ["O", "8j", 0.2348, 0.3366, 0.7153]], "relaxed_in": "r²SCAN", "starting_structure": "a calculated one from the Alexandria database"}, "values": {"mean_charges_e": {"Na": 0.86, "Y": 2.16, "In": 1.85, "O": -1.46}, "mean_basin_volumes_Å3": {"Na": 8.3, "Y": 12.3, "In": 12.3, "O": 16.3}}, "ground_state": {"method": "r²SCAN", "program": "our DFT code", "energy_above_hull_meV_per_atom": 30, "magnetic_order": "none"}, "run_times": {"this_property": ["Our DFT code, r²SCAN single point with Bader charges (12 atoms, 294 k-points): 44 s on 4 vCPUs (Intel Xeon)."]}}